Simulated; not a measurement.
{"formula": "La2Pt3Zn2", "space_group": "Cmcm", "property": "Bader charges", "method": {"name": "r²SCAN, with Bader's analysis of the density", "program": "our DFT code", "known_error": "In our tests on over 100 crystals, our DFT code's and VASP's mean charges of an element differed by 0.01 e in the median, and by about 0.3 e at most, in perchlorates, where our DFT code's match a calculation with all the electrons."}, "notes": ["Sites are numbered by element in the order of the structure's list, and are given only where an element's atoms differ by 0.05 e or more.", "A Bader charge is not an oxidation state: in a salt it's usually smaller, and in an alloy it also counts how the atoms share the space.", "Our own script averages the atoms' charges, and gives any maximum of the density on a bond between two like atoms of a non-metal or metalloid to those atoms.", "Electrons between the atoms, as in an electride, count as an atom's unless the density has a maximum there.", "The values leave out spin–orbit coupling."], "structure": {"cell": {"a": 4.13, "b": 19.007, "c": 7.491}, "sites": [["La", "4c", 0, 0.0634, 0.25], ["La", "4c", 0, 0.8474, 0.25], ["Pt", "4c", 0, 0.2257, 0.25], ["Pt", "8f", 0, 0.4334, 0.0538], ["Zn", "8f", 0, 0.3046, 0.5561]], "relaxed_in": "r²SCAN", "starting_structure": "a calculated one from the Alexandria database"}, "values": {"mean_charges_e": {"La": 1.62, "Pt": -1.26, "Zn": 0.26}, "charges_of_unlike_sites_e": {"La1": 1.69, "La2": 1.56, "Pt1": -1.33, "Pt2": -1.22}, "mean_basin_volumes_Å3": {"La": 20.8, "Pt": 25.7, "Zn": 14.1}}, "ground_state": {"method": "r²SCAN", "program": "our DFT code", "energy_above_hull_meV_per_atom": 0, "magnetic_order": "none"}, "run_times": {"this_property": ["Our DFT code, r²SCAN single point with Bader charges (14 atoms, 320 k-points): 26 s on 16 vCPUs (AMD EPYC)."]}}